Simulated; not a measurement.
{"title": "HBr breaking the Ge–Ge dimer bond of (*Ge)₂(*GeBr)GeBr, on Ge(100)-(2×1), with one Br on each dimer atom", "sort": "cleavage of a dimer bond", "process": "chemical etching, by neutral molecules or atoms in a vacuum, with no ions, light or solvent", "equation": "(*Ge)₂(*GeBr)GeBr + HBr(g) → (*Ge)₂GeBr₂ + *GeHBr", "notation": "A star marks an atom that is bound to the rest of the solid, a dot a dangling bond, and (g) one molecule or atom in the gas.", "surface": "Ge(100)-(2×1), with one Br on each dimer atom. It was made from the H-ended face, with Br in place of each H.", "molecules": ["HBr, hydrogen bromide"], "series": [{"series": "A molecule breaks one of a surface atom's bonds (the proton's relay: none; the surface: Ge(100)-(2×1), with one Br on each dimer atom; the site: 1; the bond: to *GeBr (a dimer bond); the atom's end groups: Br; the atom's bonds to the solid: 3)", "what_changes": "the etchant", "here": "HBr"}, {"series": "A molecule breaks one of a surface atom's bonds (the etchant: HBr; the proton's relay: none; the surface: Ge(100)-(2×1), with one Br on each dimer atom; the site: 1; the atom's end groups: Br; the atom's bonds to the solid: 3; the kind of bond: one to the solid)", "what_changes": "the bond", "here": "to *GeBr (a dimer bond)"}, {"series": "A molecule breaks one of a surface atom's bonds (the etchant: HBr; the proton's relay: none; the atom's end groups: Br; the atom's bonds to the solid: 3; the kind of bond: one to the solid)", "what_changes": "the surface and its site, and where an atom has unlike bonds the one that breaks", "here": "Ge(100)-(2×1), with one Br on each dimer atom; site 1; (*Ge)₂(*GeBr)GeBr; bond to *GeBr (a dimer bond)"}, {"series": "A molecule breaks one of a surface atom's bonds (the etchant: HBr; the proton's relay: none; the surface: Ge(100)-(2×1), with one Br on each dimer atom; the site: 1; the atom's end groups at first: Br; the kind of bond: one to the solid; the earlier steps' gas: HBr)", "what_changes": "the number of earlier steps on that atom, and where an atom has unlike bonds the one that breaks", "here": "0, (*Ge)₂(*GeBr)GeBr, bond to *GeBr (a dimer bond)"}, {"series": "A molecule breaks one of a surface atom's bonds (the etchant: HBr; the proton's relay: none; the surface: Ge(100)-(2×1), with one Br on each dimer atom; the site: 1; the atom's end groups at first: Br; the kind of bond: one to the solid; the earlier steps' gas: Br₂)", "what_changes": "the number of earlier steps on that atom, and where an atom has unlike bonds the one that breaks", "here": "0, (*Ge)₂(*GeBr)GeBr, bond to *GeBr (a dimer bond)"}, {"series": "A molecule breaks one of a surface atom's bonds (the etchant: HX; the proton's relay: none; the surface: Ge(100)-(2×1), with one X on each dimer atom; the site: 1; the bond: to *GeX (a dimer bond); the atom's end groups: X; the atom's bonds to the solid: 3)", "what_changes": "the halogen X", "here": "Br"}], "method": {"slab": "The slab was cut from the bulk crystal, with 7 atomic layers and an H-capped back. The lowest 2 layers and their H are held. For this record DFT relaxed all but the 32 held atoms of the slab's 80 (Ge₅₆H₁₆Br₈), in a periodic cell of 11.31 by 11.31 Å at 90° (1.28 nm²) that is 27.5 Å high. The cell's sides and the held atoms' places were set beforehand, with our DFT code, another plane-wave PAW code.", "dft": "Plane-wave PAW DFT in VASP 6.6.1, with a cutoff of 500 eV, a 2×2 mesh of k-points shifted from Γ by 0.5 and 0.5 of a step, Gaussian smearing of 0.01 eV and a dipole correction. Each gas is one molecule in a box, at the same cutoff. The PAW datasets are VASP's Br_GW, Ge_GW, Ge_d and H_GW, whose projectors are applied in real space on slabs. Of an element's two, the one with the d shell as valence is for its atoms in the bonds that the search named, those that leave, those bound to N, O or F before the step, and a gas's. Structures were converged on r²SCAN+rVV10's own forces, to 0.03 eV/Å unless a doubt says otherwise, by our optimiser, in which a learned potential only chooses the next point. A few later relaxations took BFGS steps instead. Each energy is then a single point from a fresh start, with its total moment held at a whole number. Where a closed shell on a slab had orbitals that polarise easily, or a narrow gap, a start with opposed moments was tried too, and a triplet if that won, if the gap was narrow or, in r²SCAN+rVV10, if one atom had filled and empty levels close together. A molecule with a small gap was tried at other total moments. Other methods began from r²SCAN+rVV10's moments, and on a slab kept an open shell's total. The lowest state is given, and that search can miss a lower one. The values in HSE06-D3(BJ), rev-vdW-DF2 and RPBE are such single points on r²SCAN+rVV10's structures, and not those methods' own minima or saddles. RPBE has no dispersion term, so can put a state that dispersion binds, as it does a large adsorbed molecule, far too high. Short launches in RPBE start each run, seed its spins, and print the charges of r²SCAN+rVV10's orbitals, which they then hold still. Their energies and forces, of which VASP can warn, aren't used. HSE06's exact exchange is on VASP's coarser grid (PRECFOCK = Fast), which by an estimate puts about 1% of such cases off by 0.02 to 0.05 eV, or over 10% of a small value.", "search": "Paths were searched with the potential PET-MAD (PET-MAD-S 1.6, learned from r²SCAN without spin), with D3(BJ) added. From 1 choice of reacting atoms it relaxed 96 poses with the bonds half made, tried to climb from 2 of them to saddles, and drove the bonds from 10 other starts, and found 7 paths, repeats included. 3 of the lowest paths were then tried in DFT. The record gives one that runs downhill from the gas if there is one, and otherwise the lowest, preferring those without side reactions. Each saddle has a negative curvature in DFT, and was followed down on both sides. A lower path, or another reaction altogether, may exist. Any barrier between the gas and the path's start wasn't searched for in DFT. Beside those counts, a second search from 22 new starts, with another learned potential, offered DFT two further paths. The lowest product was also sought by a second search, from new starts.", "clusters": "A value “on a cluster” is the slab's in HSE06-D3(BJ), plus the named method's less HSE06-D3(BJ)'s on H13Br3Ge9, which is cut from each structure around the reacting atoms, with H on its 12 cut bonds. A gas is its own cluster. Those runs are PySCF's, all-electron and scalar-relativistic (X2C), with density fitting and no counterpoise correction. The functionals are in x2c-TZVPPall with added diffuse functions, and the VV10 and rVV10 terms are evaluated on densities that were converged without them. Whatever the cluster leaves out, such as most of a molecule's binding by dispersion, stays the hybrid's. As a test of the cut, the change from r²SCAN+rVV10 to HSE06-D3(BJ) in the barrier differs by 0.04 eV between cluster and slab, or 2% of that value. In six steps of deposition, ωB97M-V's values on a cluster lay a mean 0.07 eV (6%) from its values on the whole slab in our DFT code, mostly binding more, and 0.19 eV (25%) for one adsorption.", "zero_point_terms": "They are harmonic, from the vibrations of 10 atoms at and around the reacting bonds, with all the others held. DFT's are from central differences of 0.03 Å, which soften the turning of an X–H, so that a free H₂'s or HF's reads up to about 200i cm⁻¹. "}, "known_errors": ["Where 17 saddles from the same search were set against experiments, mostly for small molecules on silicon and metals, r²SCAN+rVV10's energy from the gas was off by 0.38 eV on average (70% of their mean size), and too low in 16. Against seven measured activation energies of eliminations from silanes, halodisilanes and germanes in the gas, r²SCAN+rVV10 with zero-point terms was off by 0.18 eV on average (8%), and missed our mark on the changes between like reactions (0.28 eV off, or about 100% of their mean size). On those molecules ωB97M-V (7%) and CCSD(T) (5%) met our marks. The highest step of one atom's removal didn't predict the measured activation energies of eight whole etches of Si and SiO₂, and missed our mark. Three of those, all by halogens or their atoms, had a stage for which no path to a stable product was found, and the other five were off by 0.8 eV on average (about 80%). These checks, and any counts of repeated searches, are from calculations in our DFT code, another code. The quickest 26 of 28 steps that were searched afresh in both codes had the same sort of outcome, though in one a search found only a part of the path. Their r²SCAN+rVV10 barriers and other energies differed by a mean 0.018 eV (under 2%), and by at most 0.05 eV but for two reaction energies (0.13 and 0.28 eV), whose searches probably found different products. The other 2 weren't compared.", "In a random 44 steps with a whole barrier, a harder search from another seed moved that by a mean 0.04 eV (3%), and lowered no highest saddle by over 0.05 eV, but in two it found only a barrier 0.3 or 0.5 eV (5 or 48%) higher. Of eight with a partial or stray path, it lowered one by 1.05 eV (75% of those barriers' mean). Of 11 with no barrier, it gave a saddle in one. ", "Energies are electronic ones, extrapolated to no smearing, with no zero-point, thermal or entropy terms and no spin–orbit coupling. They hold for this slab and coverage, and the slab's size wasn't varied for this case."], "reacting_bonds": {"mechanism_searched": "The reacting Ge atom gains Br, and the Ge atom from which it parts gains H.", "site_and_mechanism": "directly", "bonds_to_form": ["Ge49–Br81", "Ge52–H82"], "bonds_to_break": ["Br81–H82", "Ge49–Ge52"]}, "outcome": "One saddle was found on the path.", "values": [{"quantity": "barrier", "definition": "The energy of the saddle less that of the path's start.", "eV": {"r²SCAN+rVV10": 1.8, "HSE06-D3(BJ)": 1.88, "rev-vdW-DF2": 1.57, "RPBE": 2.33, "ωB97M-V on a cluster": 2.12}, "agreement": "The slab's 3 methods with dispersion span 0.31 eV, or 17% of r²SCAN+rVV10's value.", "zero_point_term_to_add_eV": {"r²SCAN+rVV10": -0.07}}, {"quantity": "saddle's energy from the gas", "definition": "The energy of the saddle less that of the reactants apart. It's negative where the saddle lies below the gas's level.", "eV": {"r²SCAN+rVV10": 1.61, "HSE06-D3(BJ)": 1.65, "rev-vdW-DF2": 1.38, "RPBE": 2.38, "ωB97M-V on a cluster": 1.93}, "agreement": "The slab's 3 methods with dispersion agree on the sign, and span 0.27 eV, or 17% of r²SCAN+rVV10's value. RPBE, without dispersion, has the same sign as r²SCAN+rVV10.", "zero_point_term_to_add_eV": {"r²SCAN+rVV10": -0.06}}, {"quantity": "reverse barrier", "definition": "The energy of the saddle less that of the path's end.", "eV": {"r²SCAN+rVV10": 1.19, "HSE06-D3(BJ)": 1.3, "rev-vdW-DF2": 1.0, "RPBE": 0.98, "ωB97M-V on a cluster": 1.57}, "agreement": "The slab's 3 methods with dispersion span 0.30 eV, or 25% of r²SCAN+rVV10's value.", "zero_point_term_to_add_eV": {"r²SCAN+rVV10": -0.12}}, {"quantity": "largest rise", "definition": "Each method's own largest rise from one state to a later one, between the reactants and the products, among the states that it calculated. In r²SCAN+rVV10 it's from the path's start to the saddle.", "eV": {"r²SCAN+rVV10": 1.8, "HSE06-D3(BJ)": 1.88, "rev-vdW-DF2": 1.57, "RPBE": 2.38, "ωB97M-V on a cluster": 2.12}, "agreement": "The slab's 3 methods with dispersion span 0.31 eV, or 17% of r²SCAN+rVV10's value.", "zero_point_term_to_add_eV": {"r²SCAN+rVV10": -0.07}}, {"quantity": "adsorption energy", "definition": "The energy of the path's start less that of the reactants apart. It's negative where the gas binds, before it reacts. Only places near the reacting sites were searched.", "eV": {"r²SCAN+rVV10": -0.2, "HSE06-D3(BJ)": -0.23, "rev-vdW-DF2": -0.19, "RPBE": 0.05, "ωB97M-V on a cluster": -0.2}, "agreement": "The slab's 3 methods with dispersion agree on the sign, and span 0.04 eV, or 20% of r²SCAN+rVV10's value. RPBE, without dispersion, has the opposite sign to r²SCAN+rVV10.", "zero_point_term_to_add_eV": {"r²SCAN+rVV10": 0.01}}, {"quantity": "reaction energy", "definition": "The energy of the path's end less that of the reactants apart. It's negative where the step releases energy. The product is the minimum in which this path ends, and may not be the lowest.", "eV": {"r²SCAN+rVV10": 0.42, "HSE06-D3(BJ)": 0.34, "rev-vdW-DF2": 0.38, "RPBE": 1.4, "ωB97M-V on a cluster": 0.36}, "agreement": "The slab's 3 methods with dispersion agree on the sign, and span 0.08 eV, or 19% of r²SCAN+rVV10's value. RPBE, without dispersion, has the same sign as r²SCAN+rVV10.", "zero_point_term_to_add_eV": {"r²SCAN+rVV10": 0.06}}, {"quantity": "reaction energy to the lowest product found", "definition": "The same equation's energy, to the lowest product found, which was built from another form of it by exchanging the places of unlike groups on one or two atoms, and relaxed by DFT. No path to that product was calculated. This case's series take this value. Its route or site: directly. In it Ge49 is bonded to Br73, Br81, Ge42 and Ge41; Ge52 is bonded to H82, Br76, Ge44 and Ge45; Br81 is bonded to Ge49; H82 is bonded to Ge52.", "eV": {"r²SCAN+rVV10": 0.13, "HSE06-D3(BJ)": 0.03, "rev-vdW-DF2": 0.11, "RPBE": 1.21}, "agreement": "The slab's 3 methods with dispersion agree on the sign, and span 0.10 eV, or 77% of r²SCAN+rVV10's value. RPBE, without dispersion, has the same sign as r²SCAN+rVV10."}], "rate_constants": {"about": "log₁₀ of rates in s⁻¹ over one saddle at one site, by harmonic transition-state theory. Each takes its method's energies, and r²SCAN+rVV10's quantum vibrations of the atoms that the zero-point terms cover, with those under 50 cm⁻¹ raised to that. The spread is that of the methods with dispersion. It isn't the whole error, since tunnelling, other paths, anharmonic motion and the other atoms' entropy are left out. None is given where a barrier is too low for the theory, or from a molecule that the method binds by under 3kT. They haven't been checked against measurements, and aren't rates of growth or etching.", "tables": [{"of": "From the gas over the saddle. It's for a free site and an ideal gas at 1 Torr, and holds while adsorbed molecules mostly desorb again. None is given where they would mostly fill the site.", "rates": [{"celsius": 25, "log10_per_second": {"r²SCAN+rVV10": -23.6, "HSE06-D3(BJ)": -24.3, "rev-vdW-DF2": -19.7, "RPBE": -36.6, "ωB97M-V on a cluster": -29.0}, "spread_in_decades": 9.3}, {"celsius": 250, "log10_per_second": {"r²SCAN+rVV10": -12.3, "HSE06-D3(BJ)": -12.7, "rev-vdW-DF2": -10.0, "RPBE": -19.7, "ωB97M-V on a cluster": -15.3}, "spread_in_decades": 5.3}, {"celsius": 600, "log10_per_second": {"r²SCAN+rVV10": -6.0, "HSE06-D3(BJ)": -6.3, "rev-vdW-DF2": -4.7, "RPBE": -10.5, "ωB97M-V on a cluster": -7.9}, "spread_in_decades": 3.2}]}, {"of": "From the path's start over the saddle. The molecule can desorb instead, so this doesn't rank gases by how readily they react.", "rates": [{"celsius": 25, "log10_per_second": {"r²SCAN+rVV10": -18.0, "HSE06-D3(BJ)": -19.2, "rev-vdW-DF2": -13.9, "RPBE": null, "ωB97M-V on a cluster": -23.4}, "spread_in_decades": 9.5}, {"celsius": 250, "log10_per_second": {"r²SCAN+rVV10": -5.5, "HSE06-D3(BJ)": -6.2, "rev-vdW-DF2": -3.2, "RPBE": null, "ωB97M-V on a cluster": -8.6}, "spread_in_decades": 5.4}]}, {"of": "Backwards from the path's end over the saddle.", "rates": [{"celsius": 25, "log10_per_second": {"r²SCAN+rVV10": -5.1, "HSE06-D3(BJ)": -7.1, "rev-vdW-DF2": -1.8, "RPBE": -1.5, "ωB97M-V on a cluster": -11.5}, "spread_in_decades": 9.7}, {"celsius": 250, "log10_per_second": {"r²SCAN+rVV10": 3.0, "HSE06-D3(BJ)": 1.8, "rev-vdW-DF2": 4.8, "RPBE": 5.0, "ωB97M-V on a cluster": -0.7}, "spread_in_decades": 5.5}, {"celsius": 600, "log10_per_second": {"r²SCAN+rVV10": 7.3, "HSE06-D3(BJ)": 6.6, "rev-vdW-DF2": 8.4, "RPBE": 8.5, "ωB97M-V on a cluster": 5.1}, "spread_in_decades": 3.3}]}]}, "states": {"about": "All of these are r²SCAN+rVV10's, unless a key names another method. An atom's number is its place in the cell, and a bonded neighbour is any atom within about 1.3 times the sum of the covalent radii, which at a saddle can be a mere contact. Energies count from the surface before the step, with any arriving gas far away. An imaginary wavenumber is from DFT's curvature along a direction that the optimiser's model gave, so its size is roughly a lower limit. Stiff vibrations are the harmonic ones above 1300 cm⁻¹, of the atoms around the reacting bonds alone. A slab's gap and edges are those of the whole thin slab at its k-points, surface states and underside included, so they aren't the material's own. Those points omit Γ, so they can overstate even the slab's gap, and serve only to compare states. Where a molecule has no bound empty level, its LUMO is a state of its box. The dipole is the whole cell's, and is positive where its positive end is on top. Bader's charges are left out where their basins were doubtful, and on a slab with covalent bonds between like atoms, where their signs can mislead. Hirshfeld's are on another scale, and are usually several times smaller. ", "in_order": [{"state": "the surface before the step", "is": "a minimum", "lengths_Å": {"Ge49–Ge52": 2.52}, "bonded_neighbours_Å": {"Ge49": "Br73 2.30, Ge42 2.45, Ge41 2.45, Ge52 2.52", "Ge52": "Br76 2.30, Ge44 2.45, Ge45 2.45, Ge49 2.52"}, "hirshfeld_charges_e": {"Ge49": 0.09, "Ge52": 0.09}, "gap_eV": {"r²SCAN+rVV10": 1.26, "HSE06-D3(BJ)": 1.64}, "band_edges_from_the_vacuum_eV": {"r²SCAN+rVV10": {"highest_filled": -6.04, "lowest_empty": -4.78}, "HSE06-D3(BJ)": {"highest_filled": -6.29, "lowest_empty": -4.66}}, "dipole_e_Å": -0.91}, {"state": "the arriving gas", "is": "a molecule of HBr", "lengths_Å": {"Br81–H82": 1.42}, "stiff_vibrations_per_cm": [2650], "bonded_neighbours_Å": {"Br81": "H82 1.42", "H82": "Br81 1.42"}, "hirshfeld_charges_e": {"Br81": -0.09, "H82": 0.09}, "homo_lumo_gap_eV": {"r²SCAN+rVV10": 6.77, "HSE06-D3(BJ)": 7.31}}, {"state": "the path's start", "is": "a minimum", "energy_eV": -0.2, "lengths_Å": {"Ge49–Br81": 5.65, "Ge52–H82": 4.32, "Br81–H82": 1.42, "Ge49–Ge52": 2.52}, "stiff_vibrations_per_cm": [2596], "bonded_neighbours_Å": {"Ge49": "Br73 2.31, Ge41 2.45, Ge42 2.45, Ge52 2.52", "Ge52": "Br76 2.31, Ge45 2.45, Ge44 2.45, Ge49 2.52", "Br81": "H82 1.42", "H82": "Br81 1.42"}, "hirshfeld_charges_e": {"Ge49": 0.09, "Ge52": 0.09, "Br81": -0.1, "H82": 0.04}, "gap_eV": {"r²SCAN+rVV10": 1.27, "HSE06-D3(BJ)": 1.64}, "dipole_e_Å": -1.07}, {"state": "the saddle", "is": "a saddle", "energy_eV": 1.61, "lengths_Å": {"Ge49–Br81": 2.74, "Ge52–H82": 1.85, "Br81–H82": 1.62, "Ge49–Ge52": 3.01}, "angles_deg": {"H82–Br81–Ge49": 57, "Ge52–Ge49–Br81": 74, "Br81–H82–Ge52": 178, "Ge49–Ge52–H82": 50}, "imaginary_wavenumber_per_cm": 552, "bonded_neighbours_Å": {"Ge49": "Br73 2.35, Br81 2.74, Ge42 2.45, Ge41 2.47, Ge52 3.01", "Ge52": "H82 1.85, Br76 2.34, Ge44 2.42, Ge45 2.43, Ge49 3.01", "Br81": "H82 1.62, Ge49 2.74", "H82": "Br81 1.62, Ge52 1.85"}, "hirshfeld_charges_e": {"Ge49": 0.15, "Ge52": 0.05, "Br81": -0.01, "H82": -0.01}, "gap_eV": {"r²SCAN+rVV10": 0.82, "HSE06-D3(BJ)": 1.2}, "dipole_e_Å": -0.88}, {"state": "the path's end", "is": "a minimum", "energy_eV": 0.42, "lengths_Å": {"Ge49–Br81": 2.33, "Ge52–H82": 1.56, "Br81–H82": 2.74, "Ge49–Ge52": 3.64}, "stiff_vibrations_per_cm": [1932], "bonded_neighbours_Å": {"Ge49": "Br81 2.33, Br73 2.33, Ge42 2.45, Ge41 2.48", "Ge52": "H82 1.56, Br76 2.29, Ge44 2.41, Ge45 2.43", "Br81": "Ge49 2.33", "H82": "Ge52 1.56"}, "hirshfeld_charges_e": {"Ge49": 0.16, "Ge52": 0.13, "Br81": -0.08, "H82": -0.1}, "gap_eV": {"r²SCAN+rVV10": 1.25, "HSE06-D3(BJ)": 1.62}, "dipole_e_Å": -0.91}]}, "structures": {"about": "Positions in Å of the reacting groups and the atoms that hold them, with the vacuum along +z. The minima and saddles are r²SCAN+rVV10's. The slab is periodic in its plane, so two bonded atoms may be printed a cell apart.", "the path's start": "Ge41 4.30 4.18 14.03; Ge42 7.13 7.01 14.03; Ge44 7.01 1.47 14.03; Ge45 9.84 4.30 14.03; Ge49 6.18 5.13 15.28; Ge52 7.96 3.34 15.28; Br73 5.66 5.65 17.47; Br76 8.50 2.83 17.47; Br81 8.45 5.72 20.43; H82 8.18 5.42 19.06", "the saddle": "Ge41 4.31 4.10 13.96; Ge42 7.21 7.03 14.01; Ge44 7.00 1.47 13.97; Ge45 9.83 4.30 13.99; Ge49 5.92 5.40 15.32; Ge52 8.03 3.25 15.24; Br73 4.29 6.79 16.28; Br76 9.09 2.02 16.92; Br81 6.79 5.10 17.90; H82 7.36 4.21 16.67", "the path's end": "Ge41 4.35 4.15 14.06; Ge42 7.12 7.06 14.07; Ge44 7.02 1.34 13.97; Ge45 9.92 4.29 14.02; Ge49 5.73 5.63 15.49; Ge52 8.24 3.01 15.22; Br73 3.91 6.81 16.35; Br76 8.48 2.43 17.41; Br81 6.73 5.41 17.59; H82 7.12 4.09 15.21"}, "run_times": ["search for the step's paths with the learned potential PET-MAD and D3(BJ) (82 atoms): 1,619 s on 16 vCPUs (Intel Xeon).", "starts for a second search with the learned potential PET-MAD and D3(BJ) (82 atoms): 261 s on 8 vCPUs (AMD EPYC).", "searches for saddles and their ends with a learned potential, and not DFT (82 atoms): 77 s on one shared H100.", "single points on a second search's paths with the learned potential PET-MAD and D3(BJ) (82 atoms): 43 s on 4 vCPUs (AMD EPYC).", "search for the lowest product with the learned potential PET-MAD and D3(BJ) (82 atoms): 310 s on 16 vCPUs (Intel Xeon).", "first guesses at the step's saddles with the learned potential PET-MAD and D3(BJ) (82 atoms): 353 s on 16 vCPUs (AMD EPYC).", "relaxations with a learned potential, and not DFT (82 atoms): 22 s on one shared H100.", "checks of the proposed structures with the learned potential PET-MAD and D3(BJ) (82 atoms): 18 s on 8 vCPUs (AMD EPYC).", "single points of a molecule or a capped cluster in HSE06-D3(BJ), ωB97M-V, r²SCAN+rVV10, in a triple-zeta basis, in PySCF, 4 runs (23 to 25 atoms): 355 to 438 s each on 32 vCPUs (AMD EPYC, Intel Xeon).", "single points of a molecule or a capped cluster in HSE06-D3(BJ), ωB97M-V, r²SCAN+rVV10, in a triple-zeta basis, in PySCF (2 atoms): 10 s on 8 vCPUs (AMD EPYC)."]}